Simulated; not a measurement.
{"formula": "Ti2Nb2Rh", "space_group": "I4/mmm", "property": "optical response and colour of a metal", "method": {"name": "r²SCAN", "program": "dft", "known_error": "In our tests on 21 metals, its reflectance near 633 nm missed the measured one by 4 percentage points in the median, but by 19 to 28 in copper, TiN and AuAl₂, and in an earlier test by 38 in VN."}, "notes": ["The spectrum is that of independent particles, without local fields or spin–orbit coupling. The free electrons' damping isn't calculated, but taken as 0.1 eV. The transitions between bands are smeared by 0.1 eV, and their lifetimes, which would smooth peaks and dips, are left out.", "A reflectance is a flat surface's at normal incidence, and the colour is that of its mirror reflection in daylight. They and ε are means over polarisations. The film is free-standing and has that mean ε, and the sunlight is AM1.5G. The sphere is far smaller than the wavelength, and a value for a range is a mean over photon energy.", "The lowest plasmon is taken as the first energy at which ε₁ rises through zero with an ε₂ under 2, or under 5 if that zero is sharp. The strongest peak of energy loss can lie far higher. Over 8 eV ε₁ often grazes zero, so the plasmon can be many eV wide, and another zero could have counted. Its energy hasn't been tested against measurement."], "values": {"unscreened_plasma_energy_of_free_electrons_eV": 5.27, "least_unscreened_plasma_energy_over_polarisations_eV": 3.07, "polarisation_of_plasmon_and_onset": "across c", "lowest_plasmon_eV": 10.99, "interband_onset_eV": null, "reflectance_percent": {"450 nm": 54, "550 nm": 62, "633 nm": 65, "650 nm": 66}, "permittivity_at_633_nm": {"ε1": -9.7, "ε2": 26}, "interband_ε2": {"0.5 eV": 82, "0.75 eV": 74, "1 eV": 60, "1.25 eV": 56, "1.5 eV": 41, "2 eV": 25, "3 eV": 17, "5 eV": 11}, "plasmonic_quality_−ε1/ε2_at_633_nm": 0.37, "colour_CIELAB": {"L*": 83, "a*": 0, "b*": 7, "C*": 7}, "sunlight_absorbed_by_an_opaque_piece_percent": 33, "daylight_through_a_10_nm_film_percent": 18, "width_of_hyperbolic_range_eV": 0.0, "absorption_of_a_small_sphere_in_water_um2_per_um3": {"400 to 700 nm": 13, "700 to 1350 nm": 2.9}, "mean_interband_ε2_from_800_to_2500_nm": 63}, "structure": {"cell": {"a": 3.166, "c": 16.263}, "sites": [["Ti", "4e", 0, 0, 0.4049], ["Nb", "4e", 0, 0, 0.1994], ["Rh", "2a", 0, 0, 0]], "relaxed_in": "r²SCAN", "starting_structure": "a calculated one from the Alexandria database"}, "ground_state": {"method": "r²SCAN", "program": "dft", "energy_above_hull_meV_per_atom": 35, "magnetic_order": "none"}, "notes_on_the_results": {"notes": ["The free electrons' plasma energy is 5.27 eV (6.1 across c and 3.1 along c). The plasmon is given for light polarised across c, where the crystal conducts best. That polarisation's ε₁ first rises through zero at 3.45 eV, but with an ε₂ of 16 that is too damped to count as a plasmon. The lowest zero that is sharp, or has little loss, is the plasmon at 10.99 eV.", "For light polarised across c, the ε₂ of the transitions between bands is already over 1 at 0.3 eV, the lowest energy that is looked at, so no onset is given. A clear window, in which it stays under 1 just above the plasmon, is looked for only where the plasmon lies under 5 eV.", "The absorption of a small sphere of it in water has no strong, clear peak between 0.5 and 5 eV, but rises to 44 μm² per μm³ by 5 eV. The sphere's plasmon needs ε₁ near −3.5 and a small ε₂.", "From 0.3 eV, the lowest energy that is looked at, to 1.17 eV, ε₁ is negative for one polarisation and positive for another, and that is the widest of several such stretches. But to count as hyperbolic it has to be larger in size than ε₂ in both, and no such range is 0.05 eV wide. Within that stretch it comes nearest at 0.43 eV, where ε is −121 + 115i across c and 35 + 101i along c."]}, "run_times": {"this_property": ["r²SCAN single point with independent-particle optics (5 atoms, 800 k-points, 400-point k-mesh for the optics, 86 bands, k·p interpolation between the k-points): 48 s on 4 vCPUs (AMD EPYC)."]}}